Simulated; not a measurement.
{"material": "amorphous SiO₂/largely crystalline HfO₂ with an oxide layer of 50% Mg and 50% U", "family": "dipole layers between amorphous silica and largely crystalline hafnia", "design": {"dopant": "U", "codopant": "Mg", "share": 50}, "added_cations_1e14_per_cm2": {"Mg": 3.63, "U": 3.63}, "method": "Learned potentials made this structure. NEP89 quenched the two films, and PET-MAD relaxed them, and then, with every mass set to 25 u, melted the middle of the stack at 5000 K, held it at 3200 K for 4.5 ps, cooled it to 1400 K in 9 ps and then to 100 K, and relaxed it. r²SCAN at 500 eV (PAW, Γ point, dipole correction) then relaxed it for up to 12 steps, towards 0.12 eV/Å. Atoms tagged 0 stayed where the potentials put them, and those tagged 2 moved as one body. The undoped stacks' and crystalline oxides' values were calculated beforehand in the DFT code, with the same PAW files. A threshold shift is the vacuum step of a blank, which is the same stack with a layer of HfO₂, less this stack's.", "check_against_measurements": "This method missed its check: for six elements, differences between mean shifts were 0.32 V off, where 0.25 was allowed and predicting no change gives 0.44. That supports a large change's direction, and not its size. The other quantities are unchecked. No measured shift was compared for U.", "limits": "There is no silicon channel, gate metal or fixed charge, and the layer was put at the interface by hand. The potentials have no explicit long-range electrostatics. PET-MAD's energies favour large dipoles more than r²SCAN's do, so it probably exaggerates differences between layers. The slab's free faces can set its gap. The melt's height is fixed by an assumed volume for each oxide, which the added thickness mostly repeats.", "note": "This is one small glass. Its step scatters from glass to glass by 0.6 to 1.2 V, depending on the layer, so only the mean of many is a prediction. A state's shares are as the DFT code divides it among the atoms, and another division would give other shares.", "zero_of_the_shifts": "The blank only adds HfO₂ to HfO₂, which should shift nothing, yet its vacuum step lies 0.26 ± 0.05 V from that of the stack with no layer, for an unknown cause. So the zero of these shifts is unsure by about that much, and those from the blank were mostly more negative than the measured ones.", "threshold_shift_of_all_cells_V": {"mean": -0.366, "standard_error": 0.068, "cells": 126, "mean_from_the_stack_with_no_layer": -0.092}, "r2SCAN": {"vacuum_step_hafnia_less_silica_eV": -1.679, "slab_gap_eV": 1.636, "highest_filled_state_shares": {"O": 0.93, "Si": 0.0, "Hf": 0.04, "U": 0.01, "Mg": 0.01}, "lowest_empty_state_shares": {"O": 0.08, "Si": 0.0, "Hf": 0.0, "U": 0.92, "Mg": 0.0}, "threshold_shift_V": -0.146, "largest_force_left_eV_per_angstrom": 0.214, "dopants": {"Mg": {"effective_coordination_number": 4.18, "oxygen_bond_angstrom": 2.005, "share_of_its_oxygens_on_Si": 0.33, "share_of_its_oxygens_on_Hf": 0.67}, "U": {"effective_coordination_number": 4.02, "oxygen_bond_angstrom": 1.977, "share_of_its_oxygens_on_Si": 0.32, "share_of_its_oxygens_on_Hf": 0.42}}, "Si_O_Si_bridges": 41, "oxygens_on_one_Si": 14, "O_O_bonds": 0}, "structure_from_the_learned_potentials": {"cell_angstrom": [10.5, 10.5, 29.0], "elements": "O Si O O O O O O Si Si O O O Si O O O Si O O Si O O O Si Si O Si Si Si Si O O O O O O Si Si O Si O Si O O O O O Si Si O O O Si O O O Si O O Si O Si O O Si Si O O O O O Hf O O O Hf O O O O O O O O O Hf O Hf O O O O O O O Hf O O O O O Hf O Hf O O O Hf O Hf Hf Hf O O O Hf O Hf Hf O O O Hf Hf O Hf O Hf O O Hf O O O Hf O Hf Hf Hf O Hf O O O O O O O U O U O Mg O U O O O Mg O Mg O O O O Mg U", "tags": "110000110001111101010001101100011000100010010101110001001001010101101000212111222211222212122122111221111212222212121111211221222122111112122111111111111111111111111111", "positions_angstrom": [[10.439, 4.538, 11.86], [0.737, 1.218, 9.259], [7.84, 9.416, 5.611], [8.157, 5.403, 7.4], [1.144, 0.239, 5.858], [3.814, 4.537, 5.598], [4.891, 9.534, 10.001], [6.868, 0.818, 9.605], [5.002, 1.686, 6.134], [2.759, 5.348, 6.561], [5.724, 2.92, 5.388], [9.846, 9.47, 15.035], [3.63, 10.338, 12.117], [2.042, 10.104, 11.577], [7.966, 4.143, 12.093], [6.656, 1.651, 12.735], [7.448, 3.324, 8.909], [8.959, 5.137, 11.328], [1.737, 1.59, 7.98], [0.952, 10.36, 12.651], [8.158, 5.497, 5.773], [0.932, 2.723, 5.66], [3.029, 6.828, 5.98], [9.163, 5.079, 9.741], [8.602, 8.317, 11.121], [9.995, 9.21, 8.664], [7.35, 8.758, 10.172], [0.259, 2.858, 11.884], [6.322, 9.556, 6.177], [4.019, 7.942, 6.595], [8.679, 4.283, 8.451], [5.249, 5.795, 9.958], [9.882, 8.541, 10.133], [1.177, 5.092, 6.46], [6.14, 9.698, 7.795], [0.122, 8.522, 5.615], [1.299, 2.69, 19.738], [4.744, 5.787, 8.457], [5.435, 4.437, 5.842], [9.903, 0.354, 8.713], [4.5, 6.135, 11.386], [5.652, 0.36, 5.517], [0.051, 3.935, 6.238], [3.008, 5.694, 11.451], [9.838, 3.474, 7.632], [5.373, 2.827, 10.319], [8.956, 8.503, 7.651], [1.739, 0.399, 10.193], [2.445, 3.228, 13.824], [6.239, 2.23, 9.073], [4.578, 7.365, 8.032], [5.369, 8.294, 5.763], [9.338, 4.465, 5.284], [4.069, 8.988, 11.271], [8.583, 6.984, 5.373], [2.973, 9.179, 6.505], [0.124, 2.353, 10.33], [1.333, 9.26, 6.462], [5.412, 1.902, 7.679], [9.77, 2.209, 13.05], [9.041, 8.372, 6.029], [2.49, 8.59, 11.016], [1.845, 1.586, 6.36], [4.516, 0.294, 14.92], [5.596, 4.886, 7.404], [2.794, 2.732, 19.096], [6.348, 9.794, 9.397], [3.397, 1.702, 5.951], [4.072, 3.288, 13.792], [3.217, 5.222, 8.144], [0.969, 8.95, 8.018], [6.674, 5.241, 5.143], [6.442, 7.806, 23.43], [4.098, 9.534, 20.214], [10.398, 6.067, 23.804], [9.443, 7.898, 18.14], [0.247, 9.018, 16.723], [6.377, 2.746, 19.692], [2.34, 9.564, 23.851], [5.145, 9.555, 23.8], [2.659, 4.308, 22.027], [10.439, 4.319, 21.84], [1.415, 9.764, 19.78], [7.216, 0.846, 18.304], [2.341, 6.058, 23.845], [7.915, 0.809, 22.039], [6.441, 0.806, 23.427], [7.587, 9.56, 23.857], [0.072, 4.461, 19.544], [10.446, 0.81, 21.843], [1.548, 7.828, 18.17], [10.391, 2.571, 23.794], [2.665, 0.808, 22.036], [4.082, 7.727, 18.263], [5.196, 7.8, 21.842], [7.917, 7.813, 22.046], [2.978, 9.36, 18.521], [3.302, 5.528, 16.571], [6.666, 6.099, 20.037], [5.188, 4.305, 21.834], [2.335, 2.562, 23.846], [9.246, 2.464, 19.834], [5.609, 0.727, 19.647], [9.353, 9.59, 20.24], [5.45, 4.514, 19.715], [10.447, 7.824, 21.851], [3.573, 4.138, 18.824], [7.911, 4.314, 22.034], [3.779, 6.057, 22.317], [7.582, 2.56, 23.845], [9.029, 6.063, 22.33], [1.191, 4.312, 23.424], [2.722, 6.079, 18.496], [5.194, 0.802, 21.839], [1.313, 6.091, 20.048], [5.144, 6.051, 23.796], [5.524, 7.889, 19.743], [8.455, 2.629, 16.223], [0.198, 7.859, 19.776], [7.978, 6.28, 18.491], [5.14, 2.558, 23.793], [4.454, 0.237, 17.948], [5.408, 6.32, 15.06], [1.197, 7.813, 23.434], [1.192, 0.812, 23.428], [4.09, 6.125, 20.178], [3.78, 9.559, 22.322], [7.587, 6.056, 23.855], [9.025, 2.564, 22.32], [1.113, 4.853, 17.856], [10.397, 9.571, 23.814], [3.775, 2.559, 22.316], [3.858, 2.079, 20.122], [0.363, 7.19, 15.816], [6.605, 9.569, 20.09], [8.619, 3.416, 14.452], [6.482, 4.72, 17.845], [6.437, 4.307, 23.422], [10.49, 0.732, 19.684], [9.033, 9.563, 22.334], [2.666, 7.811, 22.039], [7.868, 2.746, 18.163], [8.603, 6.706, 11.647], [9.291, 6.202, 20.137], [0.392, 7.182, 13.112], [4.794, 2.978, 16.455], [2.056, 2.116, 14.94], [7.983, 7.318, 15.287], [2.525, 1.976, 17.671], [9.419, 7.342, 14.222], [1.866, 4.684, 14.215], [5.88, 3.239, 12.385], [6.669, 3.867, 14.434], [0.987, 5.299, 15.896], [9.032, 4.502, 18.24], [5.02, 4.731, 15.744], [1.808, 2.824, 12.366], [9.61, 5.028, 14.777], [9.969, 0.072, 17.888], [8.039, 9.533, 18.61], [6.848, 7.88, 18.18], [1.512, 5.686, 12.532], [2.106, 9.928, 16.694], [4.834, 7.668, 11.835], [8.713, 9.058, 12.536], [5.408, 5.133, 12.347], [9.763, 0.048, 13.367], [3.493, 1.104, 16.131]]}, "structure_after_r2SCAN": {"cell_angstrom": [10.5, 10.5, 29.0], "elements": "O Si O O O O O O Si Si O O O Si O O O Si O O Si O O O Si Si O Si Si Si Si O O O O O O Si Si O Si O Si O O O O O Si Si O O O Si O O O Si O O Si O Si O O Si Si O O O O O Hf O O O Hf O O O O O O O O O Hf O Hf O O O O O O O Hf O O O O O Hf O Hf O O O Hf O Hf Hf Hf O O O Hf O Hf Hf O O O Hf Hf O Hf O Hf O O Hf O O O Hf O Hf Hf Hf O Hf O O O O O O O U O U O Mg O U O O O Mg O Mg O O O O Mg U", "tags": "110000110001111101010001101100011000100010010101110001001001010101101000212111222211222212122122111221111212222212121111211221222122111112122111111111111111111111111111", "positions_angstrom": [[10.491, 4.629, 11.756], [0.726, 1.231, 9.233], [7.84, 9.416, 5.611], [8.157, 5.403, 7.4], [1.144, 0.239, 5.858], [3.814, 4.537, 5.598], [4.848, 9.569, 9.981], [6.858, 0.815, 9.614], [5.002, 1.686, 6.134], [2.759, 5.348, 6.561], [5.724, 2.92, 5.388], [9.744, 9.509, 14.92], [3.584, 10.314, 12.116], [1.997, 10.097, 11.587], [8.011, 4.185, 11.973], [6.963, 1.82, 12.781], [7.448, 3.324, 8.909], [9.002, 5.217, 11.256], [1.737, 1.59, 7.98], [0.92, 10.323, 12.682], [8.158, 5.497, 5.773], [0.932, 2.723, 5.66], [3.029, 6.828, 5.98], [9.188, 5.141, 9.68], [8.556, 8.341, 11.098], [9.995, 9.21, 8.664], [7.305, 8.741, 10.137], [0.302, 2.952, 11.738], [6.322, 9.556, 6.177], [4.019, 7.942, 6.595], [8.679, 4.283, 8.451], [5.33, 5.789, 9.936], [9.858, 8.566, 10.139], [1.177, 5.092, 6.46], [6.14, 9.698, 7.795], [0.122, 8.522, 5.615], [1.52, 3.079, 19.485], [4.744, 5.787, 8.457], [5.435, 4.437, 5.842], [9.903, 0.354, 8.713], [4.515, 6.151, 11.316], [5.652, 0.36, 5.517], [0.051, 3.935, 6.238], [3.018, 5.737, 11.236], [9.838, 3.474, 7.632], [5.393, 2.821, 10.333], [8.956, 8.503, 7.651], [1.683, 0.426, 10.226], [2.535, 3.328, 13.585], [6.245, 2.224, 9.062], [4.578, 7.365, 8.032], [5.369, 8.294, 5.763], [9.338, 4.465, 5.284], [4.021, 8.993, 11.234], [8.583, 6.984, 5.373], [2.973, 9.179, 6.505], [0.11, 2.431, 10.212], [1.333, 9.26, 6.462], [5.412, 1.902, 7.679], [9.839, 2.283, 12.899], [9.041, 8.372, 6.029], [2.438, 8.589, 10.991], [1.845, 1.586, 6.36], [4.787, 0.531, 14.752], [5.596, 4.886, 7.404], [2.992, 3.089, 18.795], [6.319, 9.797, 9.388], [3.397, 1.702, 5.951], [4.154, 3.092, 13.56], [3.217, 5.222, 8.144], [0.969, 8.95, 8.018], [6.674, 5.241, 5.143], [6.659, 8.165, 23.109], [4.332, 9.906, 19.885], [10.615, 6.426, 23.482], [9.679, 8.307, 17.821], [0.472, 9.335, 16.463], [6.59, 3.118, 19.328], [2.557, 9.923, 23.53], [5.362, 9.914, 23.479], [2.876, 4.667, 21.706], [10.656, 4.678, 21.519], [1.674, 10.12, 19.493], [7.434, 1.14, 18.033], [2.558, 6.417, 23.524], [8.132, 1.168, 21.718], [6.658, 1.166, 23.106], [7.804, 9.919, 23.536], [0.233, 4.825, 19.249], [10.662, 1.17, 21.522], [1.753, 8.196, 17.878], [10.608, 2.93, 23.473], [2.881, 1.168, 21.714], [4.29, 8.07, 17.967], [5.412, 8.159, 21.521], [8.134, 8.172, 21.725], [3.209, 9.709, 18.206], [3.421, 5.939, 16.251], [6.888, 6.438, 19.626], [5.405, 4.664, 21.513], [2.552, 2.922, 23.524], [9.477, 2.782, 19.552], [5.816, 1.062, 19.351], [9.595, 9.956, 19.917], [5.656, 4.891, 19.374], [10.664, 8.184, 21.53], [3.753, 4.501, 18.501], [8.128, 4.674, 21.713], [3.996, 6.417, 21.996], [7.799, 2.919, 23.524], [9.246, 6.422, 22.009], [1.408, 4.671, 23.102], [2.913, 6.441, 18.226], [5.411, 1.161, 21.518], [1.527, 6.443, 19.757], [5.361, 6.41, 23.474], [5.762, 8.232, 19.433], [8.664, 2.802, 15.994], [0.393, 8.196, 19.479], [8.179, 6.68, 17.971], [5.357, 2.918, 23.472], [4.678, 0.598, 17.622], [5.693, 6.679, 14.879], [1.414, 8.172, 23.112], [1.408, 1.171, 23.107], [4.306, 6.476, 19.867], [3.997, 9.918, 22.001], [7.804, 6.415, 23.534], [9.241, 2.923, 21.999], [1.29, 5.189, 17.588], [10.614, 9.93, 23.493], [3.992, 2.918, 21.995], [4.082, 2.447, 19.803], [0.617, 7.411, 15.576], [6.824, 9.92, 19.831], [8.752, 3.535, 14.236], [6.53, 5.181, 17.426], [6.654, 4.667, 23.101], [10.78, 1.073, 19.378], [9.25, 9.923, 22.013], [2.882, 8.17, 21.718], [8.132, 2.997, 17.943], [8.56, 6.738, 11.602], [9.502, 6.588, 19.763], [0.317, 7.296, 12.97], [4.859, 3.37, 16.196], [2.06, 2.336, 14.784], [8.34, 7.048, 15.733], [2.683, 2.259, 17.431], [9.487, 7.377, 14.278], [2.142, 4.858, 13.931], [5.983, 3.293, 12.335], [6.794, 4.049, 14.285], [1.394, 5.543, 15.647], [9.153, 4.82, 17.966], [5.21, 5.109, 15.528], [1.853, 2.889, 12.174], [9.805, 5.142, 14.488], [10.28, 0.444, 17.565], [8.26, 9.875, 18.34], [7.056, 8.308, 17.884], [1.53, 5.893, 12.321], [2.355, 10.232, 16.35], [4.808, 7.686, 11.792], [8.617, 9.105, 12.496], [5.331, 5.18, 12.378], [9.668, 0.107, 13.224], [3.687, 1.427, 15.83]]}, "run_times": ["melt and quench of 2 cells with the learned potential PET-MAD, 64 runs (168 atoms): 2,465 to 4,937 s each on 4 vCPUs (AMD EPYC, Intel Xeon).", "r²SCAN relaxation, 128 runs (168 atoms): 427 to 2,432 s each on 16 vCPUs (AMD EPYC, Intel Xeon).", "HSE06 single point, 4 runs (168 atoms): 837 to 1,033 s each on 16 vCPUs (AMD EPYC)."]}